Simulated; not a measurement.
{"formula": "TiSi2", "space_group": "Fddd", "property": "the elastic constants, and the bulk, shear and Young's moduli", "method": {"name": "small strains, starting from the crystal as relaxed in r²SCAN", "program": "VASP 6.6.1", "run_in": "r²SCAN", "as_run": ["VASP strained the relaxed crystal, in r²SCAN."], "in_general": "The cell is strained slightly along each independent direction, its atoms are relaxed, and the elastic constants are read from the stresses, in the ground state's own method and magnetic order. The moduli are Hill's means for a dense polycrystal at 0 K. They say how a perfect crystal gives at first, and nothing of when it yields or breaks. Our DFT code, VASP or ABINIT gives the forces and stresses, and our own scripts fit the constants to them. Outside our DFT code they also relax the atoms, and they correct VASP's stress for its cutoff."}, "notes": ["VASP strained the relaxed crystal, in r²SCAN."], "structure": {"origin_choice": 2, "cell": {"a": 4.78, "b": 8.226, "c": 8.523}, "sites": [["Ti", "8a", 0.125, 0.125, 0.125], ["Si", "16f", 0.125, 0.4626, 0.125]], "relaxed_in": "r²SCAN", "starting_structure": "a measured one from the Crystallography Open Database"}, "values": {"bulk_modulus_in_GPa": 149, "shear_modulus_in_GPa": 121, "Young's_modulus_in_GPa": 286}, "notes_on_the_results": {"notes": ["Elastic constants in GPa (atoms relaxed under strains of about 2%, x along a and y in the plane of a and b): C₁₁ = 337, C₁₂ = 22.1, C₁₃ = 86.4, C₂₂ = 328, C₂₃ = 25.6, C₃₃ = 426, C₄₄ = 77.5, C₅₅ = 113, C₆₆ = 122.", "A polycrystal, by Hill's mean: bulk modulus 149 GPa, shear modulus 121 GPa, Young's modulus 286 GPa, Poisson's ratio 0.18."]}, "run_times": {"this_calculation": ["The learned potential PET-OMat, finite-difference Hessian to precondition DFT's relaxation, 6 runs (6 atoms): 8 to 11 s each on 4 vCPUs (Intel Xeon), summing to 58 s.", "VASP, r²SCAN relaxation in a fixed cell for the elastic constants, 6 runs (6 atoms, 14×14×14 k-mesh, 3 steps): 6.4 to 12 min each on 32 vCPUs, summing to 51 min.", "Together these used 27 vCPU-hours."]}}